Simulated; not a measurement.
{"formula": "LaIrIn", "space_group": "C2/m", "property": "optical response and colour of a metal", "method": {"name": "r²SCAN", "program": "dft", "known_error": "In our tests on 21 metals, its reflectance near 633 nm missed the measured one by 4 percentage points in the median, but by 19 to 28 in copper, TiN and AuAl₂, and in an earlier test by 38 in VN."}, "notes": ["The spectrum is that of independent particles, without local fields or spin–orbit coupling. The free electrons' damping isn't calculated, but taken as 0.1 eV. The transitions between bands are smeared by 0.1 eV, and their lifetimes, which would smooth peaks and dips, are left out.", "A reflectance is a flat surface's at normal incidence, and the colour is that of its mirror reflection in daylight. They and ε are means over polarisations. The film is free-standing and has that mean ε, and the sunlight is AM1.5G. The sphere is far smaller than the wavelength, and a value for a range is a mean over photon energy.", "r²SCAN misplaces the f levels of La, so the transitions from or to them are unreliable.", "The lowest plasmon is taken as the first energy at which ε₁ rises through zero with an ε₂ under 2, or under 5 if that zero is sharp. The strongest peak of energy loss can lie far higher. Over 8 eV ε₁ often grazes zero, so the plasmon can be many eV wide, and another zero could have counted. Its energy hasn't been tested against measurement."], "caution": "The crystal's structure or ground state is in some doubt; see the notes after the results.", "structure": {"cell": {"a": 11.88, "b": 4.744, "c": 5.298, "beta": 102.39}, "sites": [["La", "4i", 0.1318, 0, 0.319], ["Ir", "4i", 0.1992, 0, 0.8567], ["In", "4i", 0.4177, 0, 0.2023]], "relaxed_in": "r²SCAN", "starting_structure": "a guess, made by putting other elements into a structure that a learned potential had relaxed, and scaling its cell"}, "values": {"unscreened_plasma_energy_of_free_electrons_eV": 2.85, "least_unscreened_plasma_energy_over_polarisations_eV": 2.32, "polarisation_of_plasmon_and_onset": "in the direction in which the crystal conducts best", "lowest_plasmon_eV": 11.86, "interband_onset_eV": null, "reflectance_percent": {"450 nm": 48, "550 nm": 50, "633 nm": 49, "650 nm": 50}, "permittivity_at_633_nm": {"ε1": 3.9, "ε2": 18}, "interband_ε2": {"0.5 eV": 58, "0.75 eV": 49, "1 eV": 27, "1.25 eV": 22, "1.5 eV": 21, "2 eV": 18, "3 eV": 12, "5 eV": 9.6}, "colour_CIELAB": {"L*": 76, "a*": 0, "b*": 2, "C*": 2}, "sunlight_absorbed_by_an_opaque_piece_percent": 47, "daylight_through_a_10_nm_film_percent": 25, "width_of_hyperbolic_range_eV": 0.0, "absorption_of_a_small_sphere_in_water_um2_per_um3": {"400 to 700 nm": 16, "700 to 1350 nm": 6.1}, "mean_interband_ε2_from_800_to_2500_nm": 34}, "ground_state": {"method": "r²SCAN", "program": "dft", "energy_above_hull_meV_per_atom": 18, "magnetic_order": "none"}, "notes_on_the_results": {"notes": ["The free electrons' plasma energy is 2.85 eV (3.2 along b, 3.0 at 38° from c and 2.3 at 26° from a). The plasmon is given for light polarised in the direction in which the crystal conducts best. That polarisation's ε₁ first rises through zero at 0.34 eV, but with an ε₂ of 64 that is too damped to count as a plasmon. The lowest zero that is sharp, or has little loss, is the plasmon at 11.86 eV.", "For light polarised in the direction in which the crystal conducts best, the ε₂ of the transitions between bands is already over 1 at 0.3 eV, the lowest energy that is looked at, so no onset is given. A clear window, in which it stays under 1 just above the plasmon, is looked for only where the plasmon lies under 5 eV.", "At 633 nm, by axis, ε is −1.8 + 17i along b, 3.3 + 13i perpendicular to the bc plane and 10 + 24i along c. Depending on the polarisation, the reflectance runs from 42 to 53%, a contrast of 12 points by the unrounded values.", "The absorption of a small sphere of it in water has no strong, clear peak between 0.5 and 5 eV, but rises to 55 μm² per μm³ by 5 eV. The sphere's plasmon needs ε₁ near −3.5 and a small ε₂.", "From 0.3 eV, the lowest energy that is looked at, to 3.23 eV, ε₁ is negative for one polarisation and positive for another, and that is the widest of several such stretches. But to count as hyperbolic it has to be larger in size than ε₂ in both, and no such range is 0.05 eV wide. Within that stretch it comes nearest at 1.01 eV, where ε is −17 + 25i along b and 17 + 27i at 9° from c.", "The remaining notes are on the crystal's structure and ground state.", "The crystal lies 18 meV per atom above another structure of this formula, one from Alexandria in space group Pnma."]}, "run_times": {"this_property": ["r²SCAN single point with independent-particle optics (6 atoms, 420 k-points, 210-point k-mesh for the optics, 118 bands, k·p interpolation between the k-points): 3.5 min on 4 vCPUs (Intel Xeon)."]}}